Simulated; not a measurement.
{"reaction": "GaMe2(OiPr) + NH3 → GaMe2(NH2) + iPrOH", "what": "Exchange of OiPr in isopropoxodimethylgallium with NH3, in the gas", "ligands": {"Me": "methyl", "OiPr": "isopropoxo", "NH2": "amido"}, "about": "Each species is calculated as one uncharged molecule in vacuum, in its lowest form found, whatever its form in a real solid, liquid or vapour. Molecules are chosen to fill series, and some have never been made.", "series": ["Exchange of OiPr in MMe2(OiPr) with NH3, in the gas", "Exchange of X in GaMe2X with NH3, in the gas", "Exchange of OiPr in GaMe2(OiPr) with a co-reactant, in the gas"], "method": {"program": "The DFT code, in Gaussian basis sets, with all electrons and scalar relativity (X2C).", "structures": "Shapes, conformers and spins were searched with the learned potential OrbMol-v2. The lowest few of each spin were then relaxed in PBE0-D3(BJ), which also gave the harmonic vibrations. That used x2c-TZVPPall on C and H, and the energies' basis on other atoms.", "energies": "Single points on those structures, each with a search for lower electronic states, in x2c-TZVPPall (quadruple zeta from K on) with added diffuse functions, and with no counterpoise correction. Open shells are unrestricted, and so is a singlet where that lowers it. Each species has the spin that is lowest in ωB97M-V, which is the main method. ωB97M(2) is a double hybrid.", "CCSD(T)": "On restricted Hartree–Fock orbitals, in x2c-TZVPPall, plus MP2's change on going to x2c-QZVPPall with added diffuse functions. Hf to Hg instead have cc-pwCVTZ-PP and cc-pwCVQZ-PP, with core potentials. The valence is correlated, with any shells just under it, and the rest is frozen. It isn't extrapolated to a complete basis.", "thermal_terms": "An ideal gas at 1 bar, of rigid rotors with PBE0-D3(BJ)'s unscaled harmonic vibrations. The entropy of modes under about 100 cm⁻¹ is damped by Grimme's formula. Only one conformer counts, so entropies and free energies of floppy molecules are rough. All the methods share these terms, and the spin–orbit shift.", "charges_and_bond_orders": "Intrinsic charges and spin populations come from the DFT code's own form of intrinsic atomic orbitals, and bond orders are Wiberg–Mayer indices in similar orbitals.", "spin_orbit_coupling": "Only degenerate radicals' first-order lowering is counted, from their PBE0 orbitals, or for a free atom from the DFT code's built-in PBE atom."}, "check_against_measurements": "This reaction counts as unchecked, as the check had too few cases like it. On 30 measured exchange enthalpies (nearly all the mean, per ligand, of replacing all of a centre's halides, methyls or hydrides with HF or water), ωB97M-V is off by a mean of 5 kJ/mol (11%), and passes the marks that were set beforehand.", "check_of_the_search": "Of 139 random reactions that were searched again, with 2.5 times the effort and other random starts, 0 of 263 species and 2 of 32 saddles came out over 4 kJ/mol lower. The largest fall in a barrier was 41 kJ/mol (13%). The reaction enthalpies moved by a mean of 0.1 kJ/mol (0.04%). That leaves out 1 whose repeat hadn't ended.", "products_less_reactants": {"enthalpy_at_298_K_kJ_per_mol": {"ωB97M-V": 22.3, "PBE0-D3(BJ)": 20.9, "r²SCAN-D4": 25.4, "ωB97M(2)": 24.3, "CCSD(T)": 23.8}, "agreement": "The 5 values agree on its sign. They span 4 kJ/mol, or 20% of ωB97M-V's.", "its_parts_kJ_per_mol": {"ωB97M-V electronic energy": 22.4, "spin–orbit shift": 0.0, "PBE0-D3(BJ) zero-point energy": 2.5, "heating to 298 K": -2.7}, "PBE0-D3(BJ)_entropy_at_298_K_J_per_mol_K": 25, "ωB97M-V_Gibbs_energy_at_1_bar_kJ_per_mol": {"298 K": 15, "500 K": 7, "700 K": -1}, "D3(BJ)_dispersion's_part_of_PBE0's_value_kJ_per_mol": 4.5}, "barrier": {"path": "One step, in the reactant's spin, in which one molecule of the co-reactant binds to the centre, and passes a hydrogen to the leaving ligand's donor atom. No other mechanism was searched, and one may be faster. Any complex of the two reactants isn't calculated here. Where a Lewis acid meets a base such as NH3 or H2O, the barrier from their complex can be higher by 100 kJ/mol or more.", "search": "It's the lowest found in 24 tries with the learned potential OrbMol-v2, refined in PBE0-D3(BJ). Only the potential's own saddle, which lies close by, was followed downhill to both sides.", "check_against_measurements": "This kind of step is unchecked, as the check had no such case. A check on 9 measured activation energies (of β-hydride elimination from alkyls of B, Al and Ga, and of the decay of SiH4, Si2H6 and GeH4) missed its marks, as only 5 gave a saddle in PBE0. With ωB97M-V added for such saddles, 9 of the same cases give one, and ωB97M-V is off by a mean of 10 kJ/mol (6.3%), and most on Si2H6, whose saddle lies under its products. Its changes between like molecules are 83% off, and too few are clear for a verdict.", "notes": ["The saddle lies below the separate reactants, which first bind to each other.", "In enthalpy the saddle lies below the separate products, so parting those takes more than this barrier."], "from_the_separate_reactants_to_the_saddle_without_tunnelling": {"enthalpy_at_298_K_kJ_per_mol": {"ωB97M-V": -16.9, "PBE0-D3(BJ)": -25.7, "r²SCAN-D4": -28.1, "ωB97M(2)": -15.7, "CCSD(T)": -17.3}, "agreement": "The 5 values agree on its sign. They span 12 kJ/mol, or 73% of ωB97M-V's.", "its_parts_kJ_per_mol": {"ωB97M-V electronic energy": -10.8, "spin–orbit shift": 0.0, "PBE0-D3(BJ) zero-point energy": -0.5, "heating to 298 K": -5.6}, "PBE0-D3(BJ)_entropy_at_298_K_J_per_mol_K": -164, "ωB97M-V_Gibbs_energy_at_1_bar_kJ_per_mol": {"298 K": 32, "500 K": 65, "700 K": 97}, "D3(BJ)_dispersion's_part_of_PBE0's_value_kJ_per_mol": -10.5}, "saddle_in_PBE0-D3(BJ)": {"imaginary_wavenumber_cm⁻¹": 1040, "breaking": [{"bond": "N–H", "length_Å": 1.337, "order": 0.41}, {"bond": "Ga–O", "length_Å": 2.037, "order": 0.42}], "forming": [{"bond": "O–H", "length_Å": 1.182, "order": 0.43}, {"bond": "Ga–N", "length_Å": 1.992, "order": 0.6}], "moving_hydrogen's_intrinsic_charge_e": 0.35, "centre's_intrinsic_charge_e": 0.96, "atoms_Å": "Ga 0.000 0.000 0.000; C -0.486 -1.579 1.054; H -1.424 -2.003 0.688; H -0.630 -1.327 2.106; H 0.278 -2.357 0.994; C -0.885 1.739 -0.073; H -0.982 2.165 0.928; H -0.309 2.438 -0.682; H -1.887 1.657 -0.499; C 4.302 -0.115 0.614; C 2.870 -0.344 1.055; C 2.630 0.125 2.475; O 1.998 0.350 0.184; H 4.449 -0.452 -0.414; H 4.542 0.949 0.662; H 4.999 -0.659 1.255; H 2.656 -1.423 1.004; H 3.286 -0.396 3.174; H 2.822 1.198 2.551; H 1.597 -0.062 2.775; N 0.862 -0.508 -1.722; H 1.830 -0.114 -0.890; H 0.848 -1.480 -1.999; H 0.706 0.061 -2.542"}}, "rates": {"method": "Transition-state theory for this one path, with no tunnelling or recrossing, for a free precursor molecule in 100 Pa of the co-reactant. It's capped where the step or its reverse would outrun the collisions of hard spheres 5 Å across. Where the two bind by over about 90 kJ/mol, most of the precursor can be held as their complex, and reacts more slowly than this. It's the forward rate alone, in the high-pressure limit, so a small molecule at a reactor's pressure can be far slower, and a surface far faster. The rates aren't checked against measurements, and an error of 10 kJ/mol changes one 8-fold at 300 °C. The methods share their entropies, whose error can be tenfold too, and isn't in the spread.", "200 °C": {"log10_of_the_rate_per_s": {"ωB97M-V": 3.3, "PBE0-D3(BJ)": 4.3, "r²SCAN-D4": 4.5, "ωB97M(2)": 3.2, "CCSD(T)": 3.4}, "spread_across_methods_in_powers_of_ten": 1.4, "in_ωB97M-V": {"set_by": "the saddle", "ΔH_kJ_per_mol": -16, "log10_of_the_prefactor_of_exp(−ΔH/RT)_per_s": 1.5}}, "300 °C": {"log10_of_the_rate_per_s": {"ωB97M-V": 3.1, "PBE0-D3(BJ)": 3.9, "r²SCAN-D4": 4.1, "ωB97M(2)": 3.0, "CCSD(T)": 3.1}, "spread_across_methods_in_powers_of_ten": 1.1, "in_ωB97M-V": {"set_by": "the saddle", "ΔH_kJ_per_mol": -16, "log10_of_the_prefactor_of_exp(−ΔH/RT)_per_s": 1.7}}, "400 °C": {"log10_of_the_rate_per_s": {"ωB97M-V": 3.0, "PBE0-D3(BJ)": 3.6, "r²SCAN-D4": 3.8, "ωB97M(2)": 2.9, "CCSD(T)": 3.0}, "spread_across_methods_in_powers_of_ten": 1.0, "in_ωB97M-V": {"set_by": "the saddle", "ΔH_kJ_per_mol": -15, "log10_of_the_prefactor_of_exp(−ΔH/RT)_per_s": 1.8}}}, "species": [{"species": "GaMe2(OiPr)", "name": "isopropoxodimethylgallium", "formula": "C5H13GaO", "spin": "singlet", "starts_relaxed": {"by the learned potential": 32, "by DFT, until clearly higher": 2}, "in_PBE0-D3(BJ)": {"bonds_to_the_centre": [{"ligand": "Me", "count": 2, "distances_Å": {"Ga–C": 1.953}, "bond_order": 0.87, "relaxed_force_constant_N_per_m": 234, "ligand's_intrinsic_charge_e": -0.3}, {"ligand": "OiPr", "count": 1, "distances_Å": {"Ga–O": 1.792}, "bond_order": 0.85, "relaxed_force_constant_N_per_m": 340, "ligand's_intrinsic_charge_e": -0.44}], "angles_degrees": {"C–Ga–C": [130], "C–Ga–O": [112, 118]}, "centre's_charge_e": {"intrinsic": 1.03, "Bader": 1.47}, "dipole_moment_D": 1.54, "highest_filled_level_eV": -7.43, "orbital_gap_eV": 7.0, "zero_point_energy_kJ_per_mol": 444.9, "entropy_at_298_K_J_per_mol_K": 447, "strongest_harmonic_infrared_bands_[cm⁻¹,km/mol]": [[657, 54], [778, 82], [1022, 101], [1166, 114], [3129, 92]], "atoms_Å": "Ga 0.000 0.000 0.000; C -0.622 -1.696 0.742; H -1.449 -2.101 0.159; H -0.984 -1.539 1.762; H 0.180 -2.434 0.781; C -0.998 1.466 -0.796; H -1.690 1.895 -0.069; H -0.316 2.246 -1.135; H -1.590 1.118 -1.644; C 4.060 -0.262 -0.044; C 2.712 -0.562 0.582; C 2.753 -0.419 2.093; O 1.763 0.319 0.026; H 4.007 -0.366 -1.129; H 4.356 0.764 0.185; H 4.830 -0.940 0.333; H 2.449 -1.605 0.344; H 3.500 -1.082 2.535; H 2.998 0.610 2.362; H 1.782 -0.666 2.531"}}, {"species": "NH3", "name": "ammonia", "formula": "H3N", "smiles": "N", "spin": "singlet"}, {"species": "GaMe2(NH2)", "name": "amidodimethylgallium", "formula": "C2H8GaN", "spin": "singlet", "starts_relaxed": {"by the learned potential": 24, "by DFT, until clearly higher": 1}, "in_PBE0-D3(BJ)": {"bonds_to_the_centre": [{"ligand": "Me", "count": 2, "distances_Å": {"Ga–C": 1.954}, "bond_order": 0.88, "relaxed_force_constant_N_per_m": 236, "ligand's_intrinsic_charge_e": -0.31}, {"ligand": "NH2", "count": 1, "distances_Å": {"Ga–N": 1.816}, "bond_order": 1.05, "relaxed_force_constant_N_per_m": 359, "ligand's_intrinsic_charge_e": -0.34}], "angles_degrees": {"C–Ga–C": [127], "C–Ga–N": [116]}, "centre's_charge_e": {"intrinsic": 0.95, "Bader": 1.42}, "dipole_moment_D": 0.13, "highest_filled_level_eV": -7.02, "orbital_gap_eV": 6.63, "zero_point_energy_kJ_per_mol": 254.1, "entropy_at_298_K_J_per_mol_K": 360, "strongest_harmonic_infrared_bands_[cm⁻¹,km/mol]": [[271, 141], [599, 38], [688, 83], [766, 77], [776, 52]], "atoms_Å": "Ga 0.000 0.000 0.000; C -0.035 -1.938 0.251; H 0.243 -2.183 1.279; H -1.029 -2.348 0.070; H 0.675 -2.435 -0.411; C -1.507 1.236 0.142; H -1.174 2.244 0.392; H -2.037 1.286 -0.813; H -2.223 0.906 0.896; N 1.611 0.731 -0.411; H 2.460 0.205 -0.531; H 1.768 1.714 -0.547"}}, {"species": "iPrOH", "name": "isopropanol", "formula": "C3H8O", "smiles": "CC(C)O", "spin": "singlet"}], "run_times": ["search over shapes, conformers and spins, with the learned potential OrbMol-v2, 4 runs (4 to 20 atoms): 11 to 175 s each on 4 vCPUs (AMD EPYC).", "PBE0-D3(BJ) relaxations and vibrations, in the DFT code (20 atoms): 191 s on 8 vCPUs (AMD EPYC).", "single points in four functionals, with PBE0's charges and bond orders, in the DFT code, 2 runs (20 to 24 atoms): 103 to 186 s each on 8 vCPUs (AMD EPYC).", "PBE0-D3(BJ) relaxations and vibrations, in the DFT code, 3 runs (4 to 12 atoms): 7 to 56 s each on 4 vCPUs (AMD EPYC).", "single points in four functionals, with PBE0's charges and bond orders, in the DFT code, 3 runs (4 to 12 atoms): 15 to 65 s each on 4 vCPUs (AMD EPYC).", "CCSD(T) in a triple-zeta basis, and MP2 in a quadruple-zeta one, in the DFT code, 2 runs (12 to 20 atoms): 15 to 318 s each on 16 vCPUs (AMD EPYC).", "CCSD(T) in a triple-zeta basis, and MP2 in a quadruple-zeta one, in the DFT code (4 atoms): 3 s on 4 vCPUs (AMD EPYC).", "CCSD(T) in a triple-zeta basis, and MP2 in a quadruple-zeta one, in the DFT code (12 atoms): 17 s on 8 vCPUs (AMD EPYC).", "search for the saddle point, with the learned potential OrbMol-v2 (24 atoms): 660 s on 4 vCPUs (AMD EPYC).", "PBE0-D3(BJ) saddle search and vibrations, in the DFT code (24 atoms): 154 s on 8 vCPUs (AMD EPYC).", "CCSD(T) in a triple-zeta basis, and MP2 in a quadruple-zeta one, in the DFT code (24 atoms): 501 s on 32 vCPUs (AMD EPYC)."]}